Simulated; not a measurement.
{"formula": "C16H26B2N2O8", "space_group": "P1", "property": "spin–orbit splittings at the band edges", "method": {"name": "r²SCAN with spin–orbit coupling", "program": "dft", "known_error": "In our tests on 11 semiconductors with no atom heavier than tellurium, r²SCAN's split-off energies were typically 5% under the measured ones (in Carrier and Wei, arXiv:cond-mat/0403409), while its gaps are usually too narrow, and its spin splittings have had only one test against measurement (Sakano et al., arXiv:1205.3005)."}, "notes": ["The bands, and so the gap, were made self-consistent with spin–orbit coupling, with no atom moved.", "Coordinates of k are in the reciprocal axes of the conventional cell.", "The remaining notes are on the crystal's structure and ground state.", "In a crystal of molecules, the gap in r²SCAN+rVV10 was typically 35 to 45% narrower than by G₀W₀ in our tests."], "structure": {"cell": {"a": 6.709, "b": 7.265, "c": 9.819, "alpha": 81.24, "beta": 71.98, "gamma": 82.06}, "sites": [["C", "1a", 0, 0, 0], ["C", "1a", 0.0092, 0.2706, 0.4294], ["C", "1a", 0.0443, 0.8957, 0.1214], ["C", "1a", 0.1597, 0.0687, 0.8831], ["C", "1a", 0.1795, 0.589, 0.8274], ["C", "1a", 0.1835, 0.3794, 0.3241], ["C", "1a", 0.1857, 0.727, 0.6912], ["C", "1a", 0.2229, 0.3605, 0.1644], ["C", "1a", 0.2555, 0.8639, 0.1203], ["C", "1a", 0.3716, 0.0281, 0.8785], ["C", "1a", 0.3871, 0.6982, 0.5691], ["C", "1a", 0.4159, 0.9243, 0], ["C", "1a", 0.4608, 0.3681, 0.1004], ["C", "1a", 0.5459, 0.2551, 0.2176], ["C", "1a", 0.9038, 0.5288, 0.7405], ["C", "1a", 0.9533, 0.5353, 0.8805], ["H", "1a", 0.0296, 0.6995, 0.5414], ["H", "1a", 0.1214, 0.1498, 0.7905], ["H", "1a", 0.1454, 0.5257, 0.3435], ["H", "1a", 0.1312, 0.4725, 0.1166], ["H", "1a", 0.1702, 0.8711, 0.7139], ["H", "1a", 0.178, 0.2267, 0.1516], ["H", "1a", 0.2234, 0.6546, 0.9052], ["H", "1a", 0.29, 0.4656, 0.7992], ["H", "1a", 0.2942, 0.7895, 0.2149], ["H", "1a", 0.3647, 0.211, 0.4395], ["H", "1a", 0.4382, 0.4253, 0.3881], ["H", "1a", 0.5013, 0.5125, 0.0828], ["H", "1a", 0.5237, 0.3079, -0.0014], ["H", "1a", 0.5777, 0.8912, 0.0016], ["H", "1a", 0.5388, 0.1057, 0.2194], ["H", "1a", 0.5756, 0.7343, 0.3104], ["H", "1a", 0.6297, 0.2465, 0.5519], ["H", "1a", 0.7028, 0.2807, 0.2158], ["H", "1a", 0.7379, 0.5366, 0.7472], ["H", "1a", 0.7598, 0.741, 0.4612], ["H", "1a", 0.866, 0.0902, 0.6535], ["H", "1a", 0.8472, 0.6428, 0.9413], ["H", "1a", 0.8385, 0.0269, 0.9964], ["H", "1a", 0.883, 0.8146, 0.6784], ["H", "1a", 0.938, 0.4015, 0.9485], ["H", "1a", 0.9898, 0.4083, 0.6866], ["B", "1a", 0.5522, 0.0944, 0.7417], ["B", "1a", 0.8639, 0.8147, 0.2517], ["O", "1a", 0.0609, 0.1535, 0.5247], ["O", "1a", 0.3728, 0.6556, 0.4525], ["O", "1a", 0.5025, 0.2121, 0.6324], ["O", "1a", 0.5515, 0.722, 0.5957], ["O", "1a", 0.6828, 0.7874, 0.2249], ["O", "1a", 0.7564, 0.0352, 0.7401], ["O", "1a", 0.8294, 0.3119, 0.4145], ["O", "1a", 0.8926, 0.7749, 0.385], ["N", "1a", 0.391, 0.3153, 0.354], ["N", "1a", 0.9932, 0.7013, 0.6511]], "relaxed_in": "r²SCAN+rVV10", "starting_structure": "a measured one from the Crystallography Open Database"}, "values": {"r²SCAN_gap_without_the_coupling_eV": 4.39, "r²SCAN_gap_with_the_coupling_eV": 4.39, "valence_top_at": "zone-boundary point k = (0, 0.5, 0.5)", "conduction_bottom_at": "zone-boundary point k = (0, 0.5, 0.5)", "valence_spin_splitting_meV": 0, "valence_spin_splitting_coefficient_α_eV_Å": "under 0.05", "conduction_spin_splitting_meV": 0, "conduction_spin_splitting_coefficient_α_eV_Å": "under 0.05"}, "ground_state": {"method": "r²SCAN+rVV10", "program": "dft", "energy_above_hull_meV_per_atom": 142, "magnetic_order": "none"}, "notes_on_the_results": {"notes": ["Without the coupling, neither edge is a threefold level that lies clear of the other bands, so no split-off energy is given.", "Spins at the valence edge: the band's two branches lie within 1 meV of each other. Near the zone-boundary point k = (0, 0.5, 0.5) they have no splitting that is linear in k, or one with a coefficient under 0.05 eV Å. The fit gives about 0.005, which is too small to be resolved here.", "Spins at the conduction edge: the band's two branches lie within 1 meV of each other. Near the zone-boundary point k = (0, 0.5, 0.5) they have no splitting that is linear in k, or one with a coefficient under 0.05 eV Å.", "The remaining notes are on the crystal's structure and ground state.", "Its volume ends 7% smaller than in the measured structure from which it began. The calculation leaves out thermal and zero-point expansion."]}, "run_times": {"this_property": ["r²SCAN single point, 2 runs (54 atoms): 10 s (24 k-points) and 27 s (96 k-points) on 16 vCPUs (AMD EPYC).", "r²SCAN single point with band energies, 2 runs (54 atoms, 24 k-points): 14 s (bands at 25 k-points) and 30 s (bands at 90 k-points) on 16 vCPUs (AMD EPYC).", "r²SCAN+SOC single point with band energies (54 atoms, 24 k-points, with a search for the band edges over many further k-points): 79 s on 16 vCPUs (AMD EPYC).", "Together these used 43 vCPU-minutes."]}}